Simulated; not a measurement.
{"formula": "HfP2O6F2", "space_group": "P-3m1", "property": "band gap under pressure", "method": {"name": "r²SCAN+rVV10, from cells of slightly less and more volume with the shape and atoms relaxed, at 0 K", "program": "dft", "known_error": "In our tests of r²SCAN on nine mostly stiff crystals without moments, the gap's dE/d ln V was on average 1.0 eV from the measured one and its dE/dP 7 meV per GPa, though a soft crystal's error per GPa can be many times that."}, "notes": ["Its molecules, chains or layers are only weakly bound to one another, so the modulus, and any slope per GPa, is rough.", "The slopes leave out spin–orbit coupling, which can change them.", "The remaining notes are on the crystal's structure and ground state.", "The gap in r²SCAN+rVV10 is typically 20 to 30% too narrow, by our tests."], "caution": "Some of these results are doubtful; see the notes after them.", "values": {"gap_slope_with_pressure_meV_per_GPa": -33.6, "gap_slope_with_log_volume_eV": 0.59, "least_direct_gap_slope_with_log_volume_eV": 0.59, "hydrostatic_bulk_modulus_GPa": 17.6}, "structure": {"cell": {"a": 5.431, "c": 5.721}, "sites": [["Hf", "1a", 0, 0, 0], ["P", "2d", "1/3", "2/3", 0.275], ["O", "6i", 0.1788, 0.8212, 0.2051], ["F", "2d", "1/3", "2/3", 0.5456]], "relaxed_in": "r²SCAN+rVV10", "starting_structure": "a calculated one from the Open Quantum Materials Database"}, "ground_state": {"method": "r²SCAN+rVV10", "program": "dft", "energy_above_hull_meV_per_atom": 0, "band_gap_eV": 5.47, "band_gap_with_spin_orbit_eV": 5.44, "magnetic_order": "none"}, "notes_on_the_results": {"notes": ["With 2% less and more volume (steps of 0.02 in ln V), and the shape and atoms relaxed, the pressure changes by +0.37 and −0.34 GPa, which is a bulk modulus of 17.6 GPa. Each 1% of volume changes a by −0.01% and c by 1.02%.", "The r²SCAN+rVV10 gap changes by −13 meV when squeezed and by +11 meV when stretched, so dE/d ln V is 0.59 eV and dE/dP is −33.6 meV per GPa.", "The gap stays direct, so the least direct gap has nearly the same slope.", "A slope of under 1 eV in the volume is within the method's error, so even its sign is unsure."]}, "run_times": {"this_property": ["r²SCAN+rVV10 relaxation in a fixed cell, 5 runs (11 atoms, 336 k-points): from 6 s (1 step) to 11 s (5 steps) on 16 vCPUs (AMD EPYC), summing to 44 s.", "r²SCAN+rVV10 single point with band energies, 3 runs (11 atoms, bands at 44 k-points): from 10 s to 11 s (both of those: 72 k-points) on 4 vCPUs (AMD EPYC), summing to 32 s.", "Together these used 14 vCPU-minutes."]}}